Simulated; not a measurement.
{"formula": "NaSm2IrO6", "space_group": "P2_1/c", "property": "magnetic ground state among collinear orders", "method": {"name": "r²SCAN", "program": "our DFT code", "known_error": "On insulators without a U in our tests, it told rightly whether a magnet has a net moment or is an antiferromagnet in 124 of 135, missed measured ordered moments by 0.4 μB on average, and gave an order to 9 of 22 that really have none. Its competing phases and elements may have used one too. Put on one zero, their energies agreed within 0.13 meV per atom in nine of ten, but about one magnetic run in fifty ended in another state."}, "notes": ["The moments are spins alone, and a site's is that within a sphere whose radius is about 0.4 of its atom's shortest bond. That holds only a third to three quarters of a 4d or 5d ion's spin.", "A label such as O1 counts that element's sites, in the structure's order.", "The values with spin–orbit coupling rest on a further run, with no atom moved and the spins started along c. All the others leave it out. That run, and the one without it on the same k-points, are VASP's in r²SCAN, since our DFT code can't add it with our PAW files that hold 4f electrons in the core. VASP's hold them there too.", "Sm is calculated as trivalent, with its 4f electrons held in the core, so their moment and levels are left out. Its PAW file is pslibrary's, regenerated with an added f projector that was set by agreement with VASP.", "Sm's empty 4f level may really lie below the conduction band, and narrow the gap.", "The ground state's values with spin–orbit coupling are our DFT code's without it, plus the changes that VASP finds in r²SCAN, since our DFT code can't add it with our PAW files that hold 4f electrons in the core.", "The magnetic orders were compared without spin–orbit coupling, which is strong on Ir, and can change which is lowest."], "caution": "Some of these results are doubtful; see the notes after them.", "values": {"magnetic_order_without_4f_moments": "antiferromagnetic", "kind_of_order_is_decided_in_this_method": true, "net_moment_without_4f_moments_μB_per_formula_unit": 0.0, "site_moments_without_4f_moments_μB": {"Ir": [0.84, -0.84], "O1": [0.07, -0.07], "O2": [0.18, -0.18], "O3": [0.06, -0.06]}, "with_spin_orbit": {"sizes_of_spin_moments_without_4f_moments_μB": {"Ir": 0.74, "O": {"from": 0.05, "to": 0.16}}}, "without_it_on_the_same_k_points": {"sizes_of_spin_moments_without_4f_moments_μB": {"Ir": 0.85, "O": {"from": 0.06, "to": 0.18}}}, "list_of_orders": [{"order": "the ground state's order (spins opposed in all of the Ir–Ir pairs at 5.45 Å, all at 5.55 Å and none at 5.87 Å)", "energy_meV_per_magnetic_atom": -4.1}, {"order": "spins opposed in none of the Ir–Ir pairs at 5.45 Å, half at 5.55 Å and all at 5.87 Å", "energy_meV_per_magnetic_atom": -3.9}, {"order": "spins opposed in all of the Ir–Ir pairs at 5.45 Å, half at 5.55 Å and all at 5.87 Å", "energy_meV_per_magnetic_atom": -1.9}, {"order": "parallel spins", "energy_meV_per_magnetic_atom": 0}]}, "structure": {"cell": {"a": 5.448, "b": 5.865, "c": 9.416, "beta": 123.02}, "sites": [["Na", "2a", 0, 0, 0], ["Sm", "4e", 0.2219, 0.0755, 0.7432], ["Ir", "2d", 0.5, 0, 0.5], ["O", "4e", 0.1446, 0.1739, 0.4447], ["O", "4e", 0.2752, 0.7203, 0.4319], ["O", "4e", 0.3878, 0.0523, 0.2633]], "relaxed_in": "r²SCAN", "starting_structure": "a measured one from the Crystallography Open Database"}, "ground_state": {"method": "r²SCAN", "program": "our DFT code", "energy_above_hull_meV_per_atom": 5}, "notes_on_the_results": {"notes": ["By their coarse meshes of k-points, the list's energies can be several meV off.", "Spins are opposed in all of the Ir–Ir pairs at 5.45 Å and in all at 5.55 Å. The spins form alternating (1 0 −2) layers, 4.4 Å apart.", "This is the lowest state found from nine collinear starts. The list's distances and energies, per Ir, are from rougher runs with fewer k-points, on the structure relaxed from parallel spins. With the full k-points, and relaxed only where that promised a gain, this state lies 4.0 meV per Ir below parallel spins. Relaxing this order promised next to no gain, so its structure is the one to which the parallel start relaxed. The list leaves out further states, from +3.0 up.", "The ground state's band edges weren't searched for again with spin–orbit coupling, so its gap with that may be too wide.", "Without a U, the gap in r²SCAN of a compound with moments on an open d shell can be several times too narrow.", "By the formula's charges, its Ir has four 5d electrons, and in an octahedron spin–orbit coupling usually leaves such an ion with no moment (J = 0). So the real crystal may well have no moments on Ir, and no order of them. In our tests K₂OsBr₆ and Ba₂YIrO₆ kept their moments even with the coupling, though both are really non-magnetic (Warzanowski et al., doi:10.1103/PhysRevB.108.125120, 2023; and Hammerath et al., arXiv:1707.06027, 2017)."]}}